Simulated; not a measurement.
{"formula": "Ti2CrCu", "space_group": "P4/mmm", "property": "magnetic moments under pressure", "method": {"name": "r²SCAN, from cells of slightly less and more volume with the shape and atoms relaxed, at 0 K", "program": "dft", "known_error": "In our tests of r²SCAN on three strongly magnetic metals, the net moment's fall with pressure was within 12% of the measured one in two of them, but three times too small in YFe₂, and in 29 crystals whose d ln m/d ln V was 1 or more, another meta-GGA found no magnetic order in half, and typically differed by a factor of two in the rest."}, "notes": ["The remaining notes are on the crystal's structure and ground state.", "r²SCAN puts the magnetic metals Cr, Fe and Co too low in energy beside many of their compounds, so one that has been made can seem unstable, most of all where that element is among its competing phases.", "r²SCAN can give a metal moments that are too large, or that the real one lacks, and can choose the wrong order."], "values": {"log_moment_slope_with_log_volume": 4.41, "hydrostatic_bulk_modulus_GPa": 96.1}, "structure": {"cell": {"a": 3.037, "c": 6.281}, "sites": [["Ti", "2g", 0, 0, 0.247], ["Cr", "1c", 0.5, 0.5, 0], ["Cu", "1d", 0.5, 0.5, 0.5]], "relaxed_in": "r²SCAN", "starting_structure": "a calculated one from the Alexandria database"}, "ground_state": {"method": "r²SCAN", "program": "dft", "energy_above_hull_meV_per_atom": 73, "magnetic_order": "ferromagnetic"}, "notes_on_the_results": {"notes": ["With 0.5% less and more volume (steps of 0.005 in ln V), and the shape and atoms relaxed, in the same magnetic order, the pressure changes by +0.466 and −0.495 GPa, which is a bulk modulus of 96.1 GPa. Each 1% of volume changes a by 0.00% and c by 1.00%.", "The integral of the spin density's size, which is 0.89 μB per atom, changes by −2.29% when squeezed and by +2.11% when stretched, so d ln m/d ln V is 4.41. The net moment changes by −0.0384 and +0.0334 μB per formula unit.", "The usual steps of 2%, with a looser tolerance on the forces, were set aside, since their pressures changed unevenly. That may be the crystal's own response, in which case these results hold only for small changes of volume, or it may be numerical, as where a run ends in a higher electronic state.", "Its elastic constants, which are themselves uncertain, give a hydrostatic bulk modulus that differs by over 5%, so the modulus and any slopes are rough.", "The three cells that give the values were all relaxed in the DFT code. The run times, inputs and messages also cover those of the larger steps."]}, "run_times": {"this_property": ["r²SCAN relaxation in a fixed cell, 7 runs (4 atoms, 3,584 k-points, spin-polarised): from 14 s (4 steps) to 37 s (3 steps) on 16 vCPUs, summing to 2.8 min.", "r²SCAN relaxation in a fixed cell, 5 runs (4 atoms, 3,584 k-points, spin-polarised): from 35 s to 4.7 min (both of those: 3 steps) on 4 vCPUs (Intel Xeon), summing to 17 min.", "Together these used 1.9 vCPU-hours."]}}